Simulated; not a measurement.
{"formula": "CsTl2Bi2Cl9", "space_group": "P-3m1", "property": "Bader charges", "method": {"name": "r²SCAN+rVV10, with Bader's analysis of the density", "program": "our DFT code", "known_error": "In our tests on over 100 crystals, our DFT code's and VASP's mean charges of an element differed by 0.01 e in the median, and by about 0.3 e at most, in perchlorates, where our DFT code's match a calculation with all the electrons."}, "notes": ["Sites are numbered by element in the order of the structure's list, and are given only where an element's atoms differ by 0.05 e or more.", "A Bader charge is not an oxidation state: in a salt it's usually smaller, and in an alloy it also counts how the atoms share the space.", "Our own script averages the atoms' charges, and gives any maximum of the density on a bond between two like atoms of a non-metal or metalloid to those atoms.", "The values leave out spin–orbit coupling.", "The remaining notes are on the crystal's structure and ground state.", "Without spin–orbit coupling, the gap in r²SCAN+rVV10 of a compound of Pb, Bi or Po can be far wider than the real one, as it is in PbTe and Bi₂Te₃.", "With spin–orbit coupling a gap in r²SCAN+rVV10 is usually too narrow, so it needn't be nearer the real one than the gap without."], "structure": {"cell": {"a": 7.408, "c": 9.318}, "sites": [["Cs", "1a", 0, 0, 0], ["Tl", "2d", "1/3", "2/3", 0.3797], ["Bi", "2d", "1/3", "2/3", 0.8083], ["Cl", "3e", 0.5, 0, 0], ["Cl", "6i", 0.1664, 0.8336, 0.6514]], "relaxed_in": "r²SCAN+rVV10", "starting_structure": "a calculated one, made by putting other elements into a structure from the Materials Project or the Crystallography Open Database and relaxing it with the learned potential PET-OMat"}, "values": {"mean_charges_e": {"Cs": 0.89, "Tl": 0.8, "Bi": 1.72, "Cl": -0.66}, "charges_of_unlike_sites_e": {"Cl1": -0.71, "Cl2": -0.64}, "mean_basin_volumes_Å3": {"Cs": 39.4, "Tl": 35.3, "Bi": 19.6, "Cl": 32.6}}, "ground_state": {"method": "r²SCAN+rVV10", "program": "our DFT code", "energy_above_hull_meV_per_atom": 44, "magnetic_order": "none"}, "notes_on_the_results": {"notes": ["The remaining notes are on the crystal's structure and ground state.", "The crystal's relaxation began in space group P321 with 14 atoms in the primitive cell, and ended within 0.03 Å of the higher symmetry of space group P-3m1."]}, "run_times": {"this_property": ["Our DFT code, r²SCAN+rVV10 single point with Bader charges (14 atoms, 100 k-points): 44 s on 4 vCPUs (Intel Xeon)."]}}